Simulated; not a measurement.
{"formula": "CoSi3P3", "space_group": "P2_1", "property": "lattice thermal conductivity", "of": {"temperature_K": 600}, "method": {"name": "the phonons' Boltzmann equation with three-phonon, four-phonon and isotope scattering, and wave-like tunnelling between branches, on forces from r²SCAN", "program": "The DFT code, phono3py 4.13 and FourPhonon 1.3, with our own scripts for the force constants", "known_error": "In our test of r²SCAN near 300 K on 44 crystals that are bonded in three dimensions, it lay typically 13% above single crystals' measured values and 50% above polycrystals', and one in ten was off by a factor of 2."}, "notes": ["The conductivity is a mean over directions, for the perfect lattice as it is at 0 K, whether or not that survives to this temperature.", "The force constants were fitted to the forces in 142 randomly displaced supercells, with Born charges found by perturbation theory with r²SCAN.", "The strongest bonds set the cubic forces' share, which says little of a loosely held atom.", "The carriers' medians are weighted by the heat that each mode carries, and that of the free path needn't be the product of the other two. These medians follow whichever modes still carry the heat, so more scattering can raise them.", "Branches are counted from the lowest at each wavevector.", "The phonons' mesh has 189 wavevectors, and a listed mode's share of the heat is that of all its equivalent wavevectors together. The modes nearest Γ also stand for the longer waves that the mesh misses, so their shares, and those of the lowest frequencies, depend on the mesh.", "Tunnelling between branches is in the conductivity, and is left out of the shares of the heat and of the medians.", "The crystal is taken as perfectly ordered, and any mixing of its elements on one kind of site, as in a solid solution, would usually lower the conductivity, and greatly if their masses differ widely.", "An element's sites are numbered in the order in which the structure lists them.", "Wavevectors q are in the reciprocal axes of the conventional cell.", "The remaining notes are on the crystal's structure and ground state.", "The gap in r²SCAN is typically 20 to 30% too narrow, by our tests."], "values": {"conductivity_W_per_m_K": 14, "conductivity_by_axis_W_per_m_K": {"a": 15, "b": 15, "c": 13}, "isotopically_pure_conductivity_W_per_m_K": 14, "conductivity_in_100_nm_grains_W_per_m_K": 8.2, "conductivity_by_axis_within_one_100_nm_grain_W_per_m_K": {"a": 8.5, "b": 8.7, "c": 7.3}, "frequency_below_which_heat_is_carried_in_100_nm_grains_cm-1": {"50%": 120, "90%": 209}, "percent_of_heat_by_the_lowest_three_branches_in_100_nm_grains": 56, "lattice_thermal_diffusivity_mm2_per_s": 5.6, "isochoric_heat_capacity_MJ_per_m3_K": 2.55, "heat_carriers": {"median_free_path_nm": 68, "median_speed_km_per_s": 4.5, "median_lifetime_ps": 13, "percent_of_heat_capacity_that_carries_half_the_heat": 0.92}, "frequency_below_which_heat_is_carried_cm-1": {"50%": 97, "90%": 173}, "percent_of_heat_by_frequency_cm-1": {"0 to 50": 10, "50 to 75": 25, "75 to 100": 16, "100 to 125": 17, "125 to 150": 13, "150 to 175": 9, "175 to 200": 3, "200 to 225": 3, "over 225": 4}, "percent_of_heat_by_branch": {"1": 28, "2": 24, "3": 17, "4": 5, "5": 9, "6": 2, "7 to 84": 15}, "modes_that_carry_the_most_heat": [{"branch": 3, "at": "q = (1/7, 0, 0)", "equivalent_wavevectors": 2, "frequency_cm-1": 71, "speed_km_per_s": 8.5, "lifetime_ps": 25, "percent_of_heat": 2.6}, {"branch": 3, "at": "q = (1/7, 1/9, 0)", "equivalent_wavevectors": 4, "frequency_cm-1": 82, "speed_km_per_s": 7.8, "lifetime_ps": 19, "percent_of_heat": 2.6}, {"branch": 1, "at": "q = (0, 1/9, 1/3)", "equivalent_wavevectors": 4, "frequency_cm-1": 55, "speed_km_per_s": 5.0, "lifetime_ps": 39, "percent_of_heat": 2.5}, {"branch": 2, "at": "q = (0, 0, 1/3)", "equivalent_wavevectors": 2, "frequency_cm-1": 47, "speed_km_per_s": 5.2, "lifetime_ps": 49, "percent_of_heat": 2.2}, {"branch": 1, "at": "q = (1/7, 1/9, 0)", "equivalent_wavevectors": 4, "frequency_cm-1": 53, "speed_km_per_s": 4.9, "lifetime_ps": 39, "percent_of_heat": 2.2}, {"branch": 2, "at": "q = (0, 1/9, 1/3)", "equivalent_wavevectors": 4, "frequency_cm-1": 62, "speed_km_per_s": 5.5, "lifetime_ps": 28, "percent_of_heat": 2.1}, {"branch": 3, "at": "q = (0, 1/9, 0)", "equivalent_wavevectors": 2, "frequency_cm-1": 58, "speed_km_per_s": 8.7, "lifetime_ps": 26, "percent_of_heat": 2.0}, {"branch": 2, "at": "q = (1/7, 1/9, 0)", "equivalent_wavevectors": 4, "frequency_cm-1": 59, "speed_km_per_s": 5.7, "lifetime_ps": 27, "percent_of_heat": 2.0}], "heat_capacity_weighted_anharmonic_linewidth_percent_of_frequency": 0.64, "cubic_forces_at_classical_thermal_displacements_percent_of_harmonic": 19, "four_phonon_percent_of_heat_carrying_phonons_scattering": 4, "tunnelling_percent_of_conductivity": 3}, "structure": {"cell": {"a": 5.903, "b": 5.712, "c": 12.747, "beta": 90.1}, "sites": [["Co", "2a", 0.0078, 0, 0.3784], ["Co", "2a", 0.4811, 0.0689, 0.8852], ["Si", "2a", 0.0634, 0.5364, 0.9276], ["Si", "2a", 0.0792, 0.369, 0.4542], ["Si", "2a", 0.1734, 0.5051, 0.1805], ["Si", "2a", 0.3613, 0.9503, 0.4272], ["Si", "2a", 0.3723, 0.9707, 0.7227], ["Si", "2a", 0.473, 0.9375, 0.1717], ["P", "2a", 0.0252, 0.1264, 0.6739], ["P", "2a", 0.124, 0.1423, 0.9264], ["P", "2a", 0.1315, 0.1107, 0.2196], ["P", "2a", 0.3463, 0.5778, 0.6797], ["P", "2a", 0.4134, 0.6973, 0.9506], ["P", "2a", 0.4391, 0.5527, 0.4277]], "relaxed_in": "r²SCAN", "starting_structure": "a calculated one from the Materials Project"}, "ground_state": {"method": "r²SCAN", "program": "dft", "energy_above_hull_meV_per_atom": 0, "magnetic_order": "none"}, "notes_on_the_results": {"notes": ["The conductivity would be 5% higher without four-phonon scattering, and unchanged in the relaxation-time approximation.", "Our own correction for the longest sound waves, which phono3py's mesh samples poorly, gives 15% of the conductivity.", "The grains' walls are taken to scatter every phonon. The conductivity in grains includes 0.39 W/(m K) of tunnelling, which was calculated again with the walls' scattering added to the modes' widths. The values by axis within one grain include tunnelling.", "By the fitted force constants, the lowest optical mode at Γ is 117 cm⁻¹, moving the atoms mostly along b, with 43% of its kinetic energy on P (14% on P2 and 13% on P6), 41% on Si (13% on Si4 and 13% on Si1) and 16% on Co; and the lowest mode of the waves that double the cell, at q = (0, 0, 1/2), is 62 cm⁻¹, moving the atoms mostly along b, with 38% of its kinetic energy on P (13% on P6), 38% on Si (12% on Si4 and 11% on Si2) and 24% on Co (20% on Co1). A mode can be low because its atoms are heavy, so these shares needn't show which atom is held most loosely.", "A separate calculation of its harmonic spectrum, by frozen waves, found no imaginary mode at its own wavevectors."]}, "run_times": {"this_property": ["Drawing of randomly displaced supercells: 4 s on 4 vCPUs (AMD EPYC).", "r²SCAN single point, 146 runs: from 11 s (84 atoms, 6 k-points) to 49 s (140 atoms, 6 k-points) on 16 vCPUs, summing to 55 min.", "r²SCAN DFPT permittivity and Born charges with their ground state (28 atoms, 40 k-points, 168-point k-mesh for the density and further k-points of its own for the field's response): 5.0 min on 16 vCPUs (Intel Xeon).", "phono3py and FourPhonon, phonon Boltzmann transport with three-phonon scattering and randomly sampled four-phonon processes, after a fit of force constants to given forces (28 atoms, 189 three-phonon q-points): 18 min on 32 vCPUs (AMD EPYC).", "Together these used 26 vCPU-hours."]}}